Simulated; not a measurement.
{"formula": "IrSb", "space_group": "P6_3/mmc", "property": "orbital make-up of the electronic states", "method": {"name": "r²SCAN, with Löwdin's projections of the states", "program": "our DFT code", "known_error": "In our tests on 61 crystals, our DFT code and VASP agreed within 0.05 eV on a centre and 1 point on a share nine times in ten, but another choice of orbitals often changes a share by 10 to 60% of itself, and typically moves a centre by 0.1 eV, or by 0.3 for an early metal's d and 0.7 for a metal's p."}, "notes": ["Our DFT code projects the states on free atoms' orbitals, made orthogonal by Löwdin's method, and our own script averages over energy, so counts and shares are approximate.", "A shell's centre is the mean energy of the middle 80% of its filled states, over all its element's atoms, and its marks are the means around their 10% and 90% points. Its count includes its share of the bonds, so a formally empty shell has one too.", "Energies are from the Fermi level, and states are counted down to −12 eV, or −17 for Sb 5s and Sb 5p. A shell may have gaps between its marks, so its centre is a mean and needn't be a level. Weight in a distant band can pull a mark far out, and the centre too.", "Densities of states are of both spins, and are converged to about 5%, except beside narrow peaks and in dips. Those at the Fermi level are averaged over about 0.1 eV, so beside a steep edge they take in its tail.", "The rest of the states lies in shells that aren't named, such as most elements' outer s, or in no orbital, as between the atoms. Most metals' empty p shells aren't projected on, so their neighbours' counts and shares take in part of that weight.", "These states are calculated without spin–orbit coupling, which would split Ir 5d and Sb 5p."], "structure": {"cell": {"a": 4.029, "c": 5.561}, "sites": [["Ir", "2a", 0, 0, 0], ["Sb", "2c", "1/3", "2/3", 0.25]], "relaxed_in": "r²SCAN", "starting_structure": "a calculated one from the Materials Project"}, "values": {"filled_shells": {"Ir 5d": {"electrons_per_atom": 8.2, "centre_eV": -3.11, "lower_mark_eV": -5.8, "upper_mark_eV": -1.1}, "Sb 5s": {"electrons_per_atom": 1.6, "centre_eV": -10.46, "lower_mark_eV": -12.0, "upper_mark_eV": -5.3}, "Sb 5p": {"electrons_per_atom": 3.2, "centre_eV": -4.61, "lower_mark_eV": -7.2, "upper_mark_eV": -1.5}}, "states_at_the_fermi_level_per_eV_per_atom": 0.45, "mean_states_per_eV_per_atom_in_ranges_from_the_fermi_level": {"−1.5 to 0 eV": 0.65, "−0.3 to 0 eV": 0.45, "0 to 0.3 eV": 0.47, "0 to 1.5 eV": 0.41}, "shares_at_the_fermi_level_percent": {"Ir 5d": 51, "Sb 5p": 34, "Sb 5s": 7, "the rest": 8}, "states_at_the_fermi_level_per_eV_per_atom_of_its_element": {"Ir 5d": 0.46, "Sb 5s": 0.066, "Sb 5p": 0.3}}, "ground_state": {"method": "r²SCAN", "program": "our DFT code", "energy_above_hull_meV_per_atom": 95, "magnetic_order": "none"}, "notes_on_the_results": {"notes": ["Within 1.5 eV of the Fermi level the density of states, per eV and atom and averaged over about 0.1 eV, is highest (1.21) at −1.30 eV. Within 1.5 eV of the Fermi level it is lowest (0.31) at +1.10 eV."]}, "run_times": {"this_property": ["Our DFT code, r²SCAN single point with density of states (4 atoms, 700 k-points, 4,332-point k-mesh for the density of states): 14 s on 4 vCPUs (AMD EPYC)."]}}